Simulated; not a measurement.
{"formula": "VCr3Ga2C2", "space_group": "P3m1", "property": "relaxed structure and formation energy", "method": {"name": "r²SCAN", "program": "dft", "known_error": "On magnetic metals in our tests, it missed measured formation enthalpies by 0.08 eV per atom and volumes by 2% on average. Its competing phases and elements may have used any of our builds. Put on one zero, their energies agreed within 0.13 meV per atom in nine of ten, but about one magnetic run in fifty ended in another state."}, "notes": ["A learned potential took the relaxation's first steps, and DFT finished it. No distortion of lower symmetry was looked for, except any that an order of spins or orbitals brings, so the crystal may be unstable against one.", "The hull is built from a list of measured and predicted phases of these elements, in the same method. Most of those were relaxed by a learned potential and then loosely by DFT, which in a few left the potential's cell as it was.", "In our tests the cohesive energies of 22 transition metals missed by 0.4 eV per atom on average, and a compound carries its elements' errors in proportion.", "The states at the Fermi level are averaged over about 0.1 eV.", "A label such as Cr1 counts that element's sites, in the structure's order.", "The formation energy is relative to bcc V, antiferromagnetic bcc Cr, α-Ga and graphite.", "Our list of phases has no other structure of this formula, so none was compared.", "r²SCAN puts the magnetic metals Cr, Fe and Co too low in energy beside many of their compounds, so one that has been made can seem unstable, most of all where that element is among its competing phases. In our tests, the formation energies of CoSb, Co₂P, Zr₂Co, HfCo₂, FeGe, FeSi and Cr₃Si lay about 0.1 to 0.2 eV per atom above measured ones, but those of Pt's alloys with Cr or Fe (CrPt₃, FePt, FePt₃ and Fe₃Pt) lay about as far below.", "r²SCAN can give a metal moments that are too large, or that the real one lacks, and can choose the wrong order."], "caution": "Some of these results are doubtful; see the notes after them.", "values": {"formation_energy_eV_per_atom": -0.212, "energy_above_hull_meV_per_atom": 24, "cohesive_energy_eV_per_atom": 4.72, "band_gap_eV": 0.0, "states_at_fermi_level_per_eV_per_atom": 0.58, "unenhanced_sommerfeld_coefficient_mJ_per_K2_per_mol_of_atoms": 1.37, "density_g_per_cm3": 6.7, "volume_Å3_per_atom": 11.48, "magnetic_order": "antiferromagnetic", "kind_of_order_is_decided_in_this_method": true, "net_moment_μB_per_formula_unit": 0.0, "dimensions_of_bonding": 3, "is_polar": true, "nearest_neighbours_Å": {"Cr–C": 1.99, "V–C": 2.01, "Cr–Ga": 2.65}, "neighbours": {"V": "3 C at 2.01 Å, 3 Ga at 2.69 Å, 3 Cr at 2.77 Å and 6 V at 2.89 Å", "Cr1 and Cr2": "3 C at 1.99 Å, 3 Ga at 2.65 Å and 9 Cr at 2.74 to 2.89 Å", "Cr3": "3 C at 2.00 Å, 3 Ga at 2.66 Å, 3 V at 2.77 Å and 6 Cr at 2.89 Å", "Ga1": "6 Cr (3 at 2.65 and 3 at 2.66 Å) and 6 Ga at 2.89 Å [anticuboctahedron]", "Ga2": "3 Cr at 2.65 Å, 3 V at 2.69 Å and 6 Ga at 2.89 Å [anticuboctahedron]", "C1": "6 Cr at 1.99 Å [CCr₆ octahedron, angles 87 to 93°]", "C2": "3 Cr at 2.00 Å and 3 V at 2.01 Å [CCr₃V₃ octahedron]"}, "lowest_mixture_of_other_formulas": [{"formula": "Cr2GaC", "space_group": "P6_3/mmc", "share_of_atoms": 0.583, "formation_energy_eV_per_atom": -0.105, "structure_is_from": "the Materials Project"}, {"formula": "V6C5", "space_group": "P3_112", "share_of_atoms": 0.229, "formation_energy_eV_per_atom": -0.662, "structure_is_from": "the Materials Project"}, {"formula": "CrGa", "space_group": "P4/mmm", "share_of_atoms": 0.153, "formation_energy_eV_per_atom": -0.126, "structure_is_by_analogy": true}, {"formula": "CrGa4", "space_group": "Im-3m", "share_of_atoms": 0.035, "formation_energy_eV_per_atom": -0.105, "structure_is_from": "the Materials Project"}], "energy_above_that_mixture_meV_per_atom": 24}, "structure": {"cell": {"a": 2.893, "c": 12.664}, "sites": [["V", "1a", 0, 0, 0], ["Cr", "1a", 0, 0, 0.3283], ["Cr", "1b", "1/3", "2/3", 0.4994], ["Cr", "1b", "1/3", "2/3", 0.8257], ["Ga", "1a", 0, 0, 0.6619], ["Ga", "1b", "1/3", "2/3", 0.166], ["C", "1c", "2/3", "1/3", 0.4133], ["C", "1c", "2/3", "1/3", 0.9123]], "relaxed_in": "r²SCAN", "before_relaxation": {"source": "a calculated one, made by putting other elements into a structure from the Materials Project or the Crystallography Open Database and relaxing it with the learned potential PET-OMat", "space_group": "P3m1", "cell": {"a": 2.899, "c": 12.545}, "sites": [["V", "1a", 0, 0, 0], ["Cr", "1a", 0, 0, 0.3329], ["Cr", "1b", "1/3", "2/3", 0.4993], ["Cr", "1b", "1/3", "2/3", 0.8282], ["Ga", "1a", 0, 0, 0.6634], ["Ga", "1b", "1/3", "2/3", 0.1698], ["C", "1c", "2/3", "1/3", 0.4162], ["C", "1c", "2/3", "1/3", 0.9104]]}}, "notes_on_the_results": {"notes": ["Through its 3 C, V shares edges with 3 Cr, and corners with 6 V (V–C–V 92°) and 3 Cr. Through their 3 C, Cr1 and Cr2 each share edges with 3 Cr, and corners with 9 Cr (Cr–C–Cr 93 to 180°). Through its 3 C, Cr3 shares edges with 3 V, and corners with 3 V and 6 Cr (Cr–C–Cr 93°). That count leaves out Ga.", "In its magnetic order, a distortion strains the crystal by up to 0.5% and shifts atoms by up to 0.04 Å, which is averaged out in the structure that is given."]}, "run_times": {"relaxation_and_ground_state": ["The learned potential PET-OMat, first guess at the structure, which DFT may not use (8 atoms): 13 s on 4 vCPUs (AMD EPYC).", "r²SCAN single point, 15 runs (8 atoms): from 11 s (128 k-points, spin-polarised) to 2.0 min (784 k-points, spin-polarised, light settings) on 4 vCPUs (AMD EPYC), summing to 9.7 min.", "r²SCAN single point, 16 runs (16 atoms, spin-polarised): from 16 s to 3.7 min (both of those: 392 k-points, light settings) on 16 vCPUs (AMD EPYC), summing to 14 min.", "r²SCAN relaxation (8 atoms, 441 k-points, spin-polarised, 6 steps): 2.4 min on 16 vCPUs (AMD EPYC).", "r²SCAN single point (16 atoms, 392 k-points, spin-polarised, light settings): 4.0 min on 16 vCPUs (AMD EPYC).", "r²SCAN single point (8 atoms, 768 k-points, spin-polarised, light settings): 83 s on 4 vCPUs (AMD EPYC).", "r²SCAN relaxation, 7 runs (spin-polarised): from 18 s (8 atoms, 432 k-points, 6 steps) to 3.3 min (16 atoms, 216 k-points, 15 steps) on 16 vCPUs (AMD EPYC), summing to 6.8 min.", "r²SCAN single point with band energies (16 atoms, 480 k-points, bands at 362 k-points, spin-polarised): 79 s on 16 vCPUs (AMD EPYC).", "Together these used 8.4 vCPU-hours."]}}